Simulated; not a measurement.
{"formula": "AgScS2", "space_group": "P-3m1", "property": "point defect", "of": {"defect": "Mn on Sc's site"}, "method": {"name": "DD-RSH-CAM supercell at one k-point, with the atoms held where r²SCAN left them after a search in PBEsol, and corrected for its size", "program": "VASP 6.6.1, with our DFT code for the band gap and the permittivities, our DFT code for the step to the valence-band top, and pydefect 0.10.1 for the correction", "known_error": "Only four levels of V to Ni in semiconductors were checked, which were 0.5 eV from measured ones on average and up to 1.2. Any check of this hybrid's levels against measurement, here or in the notes, used r²SCAN's step from the supercell's highest filled level to the valence-band top. None was repeated with the hybrid's own step, which is used here. That step is calculated in our DFT code, and is taken to be the same in VASP."}, "notes": ["Charges from +4 to −2 were calculated, in a supercell of 48 atoms whose images lie 9.8 Å apart. There, at one mean-value k-point, away from Γ, VASP relaxed 43 defect structures with PBEsol, and then, with r²SCAN, the best at each charge that the defect held. A relaxation stops, often at its first step in the second functional, once it is predicted to gain under 4 meV more in the first or 8 meV in the second, and that gain is counted. One that runs out of steps may have up to 50 meV left. The size correction (after Kumagai and Oba) uses a static permittivity of 15 to 30 by axis.", "Where Mn has a partly filled d or f shell, its levels are less sure, since its structures and spins come from semilocal functionals, and a hybrid too can misplace such a shell.", "Only the nearest neighbours are listed, so longer bonds may be left out.", "The remaining notes are on the crystal's structure and ground state.", "r²SCAN puts Cu's and Ag's filled d levels too high, so such a compound's gap is typically 0.6 to 1.1 eV too narrow, and can close."], "caution": "Some of these results are doubtful; see the notes after them.", "values": {"host_band_gap_eV": 2.21, "stable_charges": [0, -1], "transition_levels": [{"charges": "0/-1", "above_valence_band_eV": 0.2, "below_conduction_band_eV": 2.01}]}, "structure": {"cell": {"a": 3.718, "c": 6.434}, "sites": [["Ag", "1a", 0, 0, 0], ["Sc", "1b", 0, 0, 0.5], ["S", "2d", "1/3", "2/3", 0.2739]], "relaxed_in": "r²SCAN", "starting_structure": "a calculated one from the Open Quantum Materials Database"}, "ground_state": {"method": "r²SCAN", "program": "our DFT code", "energy_above_hull_meV_per_atom": 0, "magnetic_order": "none"}, "notes_on_the_results": {"notes": ["VASP then ran DD-RSH-CAM on six of the defect's structures and on the perfect cell, with the atoms held. Those are the states that were stable in r²SCAN or might become so, with any other spin that lay lowest in PBEsol but that neither of the two could hold, and the hybrid hasn't tested any other charge. The valence-band top is the perfect cell's highest level, moved by DD-RSH-CAM's own step from its k-point to the true top, and the gap of 2.2 eV is DD-RSH-CAM's by our DFT code. The step from the perfect cell's highest filled level to the valence-band top is 0.38 eV, by two DD-RSH-CAM runs in our DFT code on r²SCAN's structures: the perfect supercell at its one k-point, and the crystal's own cell on a k-mesh. Having only one k-point shifts that level, usually downwards through the exact exchange, and counting the step from it cancels that error. DD-RSH-CAM's share of exact exchange falls from 100% at short range to 11% at long range, which is the inverse of the crystal's electronic permittivity, and is half way between at 0.4 Å.", "As the Fermi level rises through the gap, the defect's charge goes from 0 to −1. (0/−1) lies 0.20 eV above the valence-band top and 2.01 eV below the conduction-band bottom. No positive state was found to be stable in the gap (though the crossing (+1/0) lies only 0.11 eV inside the valence band).", "Counting from the valence-band top, the study from r²SCAN's energies, in HSE06's gap of 1.9 eV, has (+1/0) at 0.47 eV; (0/−1) at 0.74 eV. That puts (+1/0) 1.46 eV and (0/−1) 1.19 eV below HSE06's conduction-band bottom.", "At a charge of 0, with four unpaired electrons and 88% of the atoms' spin on one Mn, it has 6 S at 2.45 to 2.67 Å, where Sc had 6 S at 2.59 Å. At a charge of −1, with five unpaired electrons and 97% of the atoms' spin on one Mn, it has 6 S at 2.60 Å, where Sc had 6 S at 2.59 Å.", "In DD-RSH-CAM some of the charge is in a band at a charge of +4, +2 and −2, so those are left out.", "Another form of this crystal is 4 meV per atom lower, so this one may be unstable to a distortion that this supercell can't hold."]}, "run_times": {"this_property": ["Our DFT code, r²SCAN DFPT permittivity and Born charges with their ground state (4 atoms, 243 k-points, further k-points of its own for the field's response): 34 s on 4 vCPUs (AMD EPYC).", "Our DFT code, RPA@r²SCAN dielectric matrix at one q-point with its ground state (4 atoms, 9 k-points, 691 empty bands, 150 eV screening cutoff): 3 s on 4 vCPUs (AMD EPYC).", "Our DFT code, DD-RSH-CAM single point (4 atoms, 243 k-points): 15 s on 16 vCPUs (Intel Xeon).", "Our DFT code, DD-RSH-CAM's screened stand-in single point with band energies (4 atoms, 243 k-points, bands at 3 k-points): 32 s on 16 vCPUs (Intel Xeon).", "Our DFT code, r²SCAN single point (4 atoms, 144 k-points): 7 s on 4 vCPUs (Intel Xeon).", "Our DFT code, HSE06 single point with band energies (4 atoms, 243 k-points, bands at 3 k-points): 30 s on 16 vCPUs (Intel Xeon).", "Our DFT code, r²SCAN single point with band energies (4 atoms, 288 k-points, bands at 4 k-points): 8 s on 4 vCPUs (Intel Xeon).", "Our DFT code, r²SCAN DFPT Γ-point phonons, permittivity and Born charges with their ground state (4 atoms, 243 k-points, further k-points of its own for the field's response): 41 s on 4 vCPUs (AMD EPYC).", "Our DFT code, r²SCAN DFPT Γ-point phonons with their ground state (4 atoms, 972 k-points): 13 s on 16 vCPUs (AMD EPYC).", "pydefect, finite-size charge corrections, 50 runs: 1 to 3 s each on 4 vCPUs, summing to 1.7 min.", "Our DFT code, DD-RSH-CAM single point of the perfect supercell for the step to the valence-band top (48 atoms, 1 k-point): 13 s on 16 vCPUs (Intel Xeon).", "Our DFT code, DD-RSH-CAM single point with band edges for the step to the valence-band top (4 atoms, 256 k-points): 17 s on 16 vCPUs (Intel Xeon).", "Its runs, timed or not, include those on the perfect crystal, and the semilocal search for the defect's structures."]}}